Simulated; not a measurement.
{"formula": "Sr2Mg16Ag", "space_group": "R3m", "property": "electric field gradients and quadrupole couplings", "method": {"name": "r²SCAN", "program": "dft", "known_error": "In our tests on 74 crystals, 83 quadrupole couplings of various elements lay typically 10% from the measured ones, and within 25% four times in five, though small ones can be far off."}, "notes": ["The gradients are for atoms at rest. Vzz is the tensor's principal value of largest size. A coupling is the size of eQVzz/h, for the isotope's tabulated quadrupole moment Q (Stone, IAEA, INDC(NDS)-0833, 2021). A site's number counts its element's sites in the structure's order."], "caution": "Some of these results are doubtful; see the notes after them.", "structure": {"cell": {"a": 10.418, "c": 15.288}, "sites": [["Sr", "3a", 0, 0, 0], ["Sr", "3a", 0, 0, 0.3289], ["Mg", "3a", 0, 0, 0.5788], ["Mg", "9b", 0.1657, 0.8343, 0.8442], ["Mg", "9b", 0.1666, 0.8334, 0.1517], ["Mg", "9b", 0.1707, 0.8293, 0.4982], ["Mg", "18c", 0.0379, 0.3714, 0.332], ["Ag", "3a", 0, 0, 0.7679]], "relaxed_in": "r²SCAN", "starting_structure": "a calculated one from the Alexandria database"}, "values": {"sites": {"Sr1": {"Vzz_1e21_V_per_m2": null}, "Sr2": {"Vzz_1e21_V_per_m2": 0.68, "asymmetry": 0.0, "isotope": "87Sr", "quadrupole_coupling_size_MHz": 4.99, "highest_NQR_line_MHz": 0.831}, "Mg1": {"Vzz_1e21_V_per_m2": 0.04}, "Mg2": {"Vzz_1e21_V_per_m2": -0.64, "asymmetry": 0.51, "Vzz_axis": "at right angles to c", "isotope": "25Mg", "quadrupole_coupling_size_MHz": 3.06, "highest_NQR_line_MHz": 0.878}, "Mg3": {"Vzz_1e21_V_per_m2": -0.74, "asymmetry": 0.75, "Vzz_axis": "at right angles to c", "isotope": "25Mg", "quadrupole_coupling_size_MHz": 3.56, "highest_NQR_line_MHz": 0.98}, "Mg4": {"Vzz_1e21_V_per_m2": 0.31, "asymmetry": 0.68, "Vzz_axis": "towards a neighbouring Ag", "isotope": "25Mg", "quadrupole_coupling_size_MHz": 1.51, "highest_NQR_line_MHz": 0.422}, "Mg5": {"Vzz_1e21_V_per_m2": 0.71, "asymmetry": 0.6, "Vzz_axis": "at 77° to its shortest bond (to Mg)", "isotope": "25Mg", "quadrupole_coupling_size_MHz": 3.42, "highest_NQR_line_MHz": 0.966}, "Ag": {"Vzz_1e21_V_per_m2": 2.3, "asymmetry": 0.0}}}, "ground_state": {"method": "r²SCAN", "program": "dft", "energy_above_hull_meV_per_atom": 26, "magnetic_order": "none"}, "notes_on_the_results": {"notes": ["In 10²¹ V/m², Vzz comes out as −0.13 (asymmetry 0.00) at Sr1. That isn't given as a value, since it changes much with the k-points.", "At Mg1, a coarser mesh of k-points changes the gradient by 107%.", "At Mg4, a coarser mesh of k-points changes the gradient by 15%.", "At Sr2 and Ag, a coarser mesh of k-points may change the gradient by up to a quarter, or by 0.04 × 10²¹ V/m² where it is small.", "At Mg1 the asymmetry comes out as 0.00, with Vzz along c (towards a neighbouring Ag), and 25Mg's coupling and highest NQR line as 0.176 and 0.053 MHz. Only Vzz is given as a value, and it shows only that the gradient is near zero, since in a metal so small a one may be mostly the k-mesh's noise."]}, "run_times": {"this_property": ["r²SCAN single point with electric field gradients, 2 runs (19 atoms): 19 s (200 k-points) and 24 s (500 k-points) on 16 vCPUs (AMD EPYC)."]}}